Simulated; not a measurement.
{"material": "perovskite CaTiO₃ with 2 Er for Ti and 1 O vacancy in 8 formula units, in the lowest arrangement found, stress-free", "wanted": "its permittivity, soft modes and gap, as a capacitor's dielectric", "series": ["perovskite ATiO₃ with 2 Er for Ti and 1 O vacancy in 8 formula units, in the lowest arrangement found, stress-free: A changes", "perovskite CaTiO₃ with 2 M for Ti and 1 O vacancy in 8 formula units, in the lowest arrangement found, stress-free: M changes"], "method": "Plane-wave PAW DFT in VASP 6.6.1 (a patched build, r10), at 0 K and without spin, in a neutral periodic cell, Ca₈Ti₆Er₂O₂₃. It has a cutoff of 600 eV, mostly the GW potentials, a correction for Pulay stress, and 8 k-points, moved a quarter of a step off Γ. The 4f shell of Er is held in the core. The learned potential PET-MAD relaxed all 11 distinct arrangements of the added and missing atoms. It then searched for distortions from 188 shaken starts, and PBEsol relaxed its lowest 7 minima and went on from the lowest. The arrangements had two searches, of which the second and longer favoured symmetric ones, and replaced the first only if PBEsol put it 3 meV per formula unit lower. Each functional relaxed the atoms and the lattice itself, and went on downhill wherever a vibration at Γ was unstable, alone or with a strain, whose stiffness was taken from the learned potential. So only distortions with this cell's period were tried. PBEsol then relaxed the cell again from forms in which some or all of its oppositely polarised chains of octahedra were made parallel. None ended in another form of this phase that was clearly lower. Force constants are by central differences: along all 114 directions in PBEsol, and along the soft and polar ones (22 in r²SCAN+rVV10 and 24 in the LDA) in the others, with PBEsol's between the rest. Optical permittivities and Born charges are by perturbation theory, which VASP doesn't have for meta-GGAs. So each permittivity that is labelled r²SCAN+rVV10 has that functional's structure and forces, but PBEsol's optical part and Born charges on that structure. For fields of 1 MV/cm, the atoms are relaxed at fixed strain under the field's forces on their zero-field Born charges, with the symmetry that the field leaves. Gaps are on a finer mesh through Γ. A hybrid's is for the r²SCAN+rVV10 structure, as PBEsol's gap there plus the hybrid's change from it on a coarse mesh. The dielectric-dependent hybrid is PBE0 with its share of exact exchange set to 1 over PBEsol's mean optical permittivity there.", "definitions": "Permittivities are relative and at fixed strain, for one domain with classical ions at 0 K, and have no part from moving walls, hopping defects or carriers. a, b and c are the conventional axes of the ideal perovskite structure, as this cell deforms them. Where it shears them, values along a, b and c are along the three perpendicular directions that lie nearest to them. A mean is a third of the trace. A numerical range is for every force constant being 0.1 eV/Å² stiffer or softer, and a permittivity is given as over a value where a direction that carries a dipole is too flat to resolve. The permittivity between two fields is the change in electric displacement over the change in field, each applied to the relaxed cell. An axis's soft mode is the lowest transverse vibration that gives at least a tenth of the ions' permittivity along it, or else the one that gives most. Where several give about a tenth, a slight change in the forces can change which that is. A negative frequency is an imaginary one. A polar distortion is one that allows a polarisation which the ions on their ideal sites wouldn't, and may be only a dopant's off-centring. Shifts are from the nearest ideal sites, less the anions' mean shift. Their polarisation has no part from the electrons, and includes that of the atoms that move around a dopant or vacancy, which isn't ferroelectricity. Space groups hold within 0.012 Å, and coordinations are Hoppe's effective ones. A cell's framework is the bonds of the cations on Ti's sites, up to 1.3 times each one's mean length. The cell counts as its phase while it keeps most of the ideal framework's bonds, gains few others, and keeps roughly its shape, so it may be tilted, distorted, or rebuilt around a dopant.", "known_errors": ["Against measurements, where the first method is judged by marks that were set beforehand. In these checks alone, a cell with any polar distortion counts as having a 1/ε of 0, since none of the measured crystals is ferroelectric.", "1/ε of titanates and KTaO₃ at room temperature, in r²SCAN+rVV10, PBEsol and the LDA: 5 values are off by a mean 46%, 61% and 32%, or with signs −43%, −61% and −12% (mark 20%). That misses. Scored again afterwards, with each polar cell's own permittivity: 5 values are off by a mean 36%, 42% and 32%, or with signs −33%, −41% and −12%.", "1/ε of rutile, titanates and BaZrO₃ under 50 K, in r²SCAN+rVV10, PBEsol and the LDA: 6 values are off by a mean 32%, 49% and 31%, or with signs −27%, −49% and −2.7% (mark 20%). That misses.", "1/ε between undoped oxides or their axes, in r²SCAN+rVV10, PBEsol and the LDA: 20 changes are off by 23%, 24% and 26% of their mean size (mark 50%); the sign is right in 20, 20 and 20 of 20 (mark 80%). That passes. Scored again afterwards, with each polar cell's own permittivity: 20 changes are off by 24%, 26% and 26% of their mean size; the sign is right in 20, 19 and 20 of 20.", "1/ε with doping or alloying, in rutile, perovskites and MgO, where Al in rutile has only a sign, in r²SCAN+rVV10, PBEsol and the LDA: 7 changes are off by 132%, 122% and 136% of their mean size (mark 50%); the sign is right in 8, 5 and 7 of 10 (mark 80%). That misses. Scored again afterwards, with each polar cell's own permittivity: 7 changes are off by 62%, 72% and 63% of their mean size; the sign is right in 8, 6 and 7 of 10.", "Whether a crystal, alloy or strained film is ferroelectric when cold, in r²SCAN+rVV10, PBEsol and the LDA: it's right in 17, 15 and 17 of 19 (mark 80%). That passes.", "SrTiO₃'s permittivity between ±1 MV/cm at room temperature, from a fit that is probably extrapolated, and which of two directions in rutile a field lowers more, in r²SCAN+rVV10, PBEsol and the LDA: 1 value is off by 39%, 54% and 17%, or with signs 39%, 54% and 17% (mark 30%); the sign is right in 1, 1 and 1 of 1 (mark 100%). That misses.", "Undoped oxides' soft modes at room temperature, in r²SCAN+rVV10, PBEsol and the LDA: 11 values are off by a mean 17%, 27% and 15%, or with signs −14%, −27% and −9% (mark 15%). That misses.", "Undoped oxides' lattice constants at room temperature, in r²SCAN+rVV10, PBEsol and the LDA: 12 values are off by a mean 0.2%, 0.3% and 1.2%, or with signs −0.2%, −0.3% and −1.2% (mark 0.5%). That passes.", "Undoped oxides' optical permittivity, which for the first method is PBEsol's on its structure, in r²SCAN+rVV10, PBEsol and the LDA: 7 values are off by a mean 15%, 16% and 15%, or with signs 15%, 16% and 15% (mark 10%). That misses.", "Undoped oxides' gaps, mostly optical ones, in HSE06, the dielectric-dependent hybrid, r²SCAN+rVV10, PBEsol and the LDA: 18 values are off by a mean 8%, 6%, 29%, 42% and 40%, or with signs −2.6%, 3.0%, −29%, −42% and −40% (mark 10%); 11 changes are off by 38%, 20%, 38%, 48% and 43% of their mean size (mark 50%); the sign is right in 10, 11, 10, 9 and 10 of 11 (mark 80%). That passes.", "Undoped CaTiO₃'s permittivity in r²SCAN+rVV10 is about 290 to 590 along its axes, against a measured 170 at room temperature (quoted by Železný and others).", "A ferroelectric cell's permittivity is that of one frozen domain. So a dopant or strain that makes it more polar can lower it here, and yet raise it at room temperature, by bringing the Curie point nearer. No such permittivity has a check against measurements.", "A finer k-mesh moved a soft mode's force constant by up to 0.1 eV/Å² in rutile, anatase and SrTiO₃, which is about 3% of a permittivity of 100, and 30% of one of 1,000. Equivalent axes can differ by as much. Four cases were repeated whole on finer meshes, which moved their gaps by under 1%.", "In the first 63 repeats in Quantum ESPRESSO, with other potentials, PBEsol's 1/ε differed by a median 3%. Soft crystals differed more: KTaO₃'s permittivity was about 330 here and 2,500 there, and BaO's 109 and 75.", "A doped cell is one arrangement, and not an average over them. So the arrangement, and the cell's shape, can decide the sign of a change, and of a trend with the share.", "The learned potential slightly favours polar forms. Of the first 135 cells that were searched again from another seed, two ended lower, by 1 and 4 meV per formula unit. "], "doubts": ["Some of these results are doubtful; see the notes after them."], "static_permittivity_along_a_b_c": {"r²SCAN+rVV10": [46.7, 22.7, 32.0], "PBEsol": [47.2, 24.3, 32.7], "LDA": [46.2, 22.9, 41.6]}, "mean_static_permittivity": {"r²SCAN+rVV10": 33.8, "PBEsol": 34.8, "LDA": 36.9}, "optical_permittivity_along_a_b_c": {"PBEsol on the r²SCAN+rVV10 structure": [5.06, 4.78, 4.97], "PBEsol": [5.05, 4.77, 4.97], "LDA": [5.14, 4.86, 5.11]}, "along a (the most polarisable axis in PBEsol)": {"static_permittivity's_numerical_range": {"r²SCAN+rVV10": [44.9, 48.9], "PBEsol": [45.4, 49.4], "LDA": [44.4, 48.4]}, "permittivity_between_fields_of_±1_MV_per_cm": {"r²SCAN+rVV10": 51.7, "PBEsol": 54.2, "LDA": 48.4}, "polarisation_gained_in_each_field_uC_per_cm2": {"r²SCAN+rVV10": [4.47, 4.51], "PBEsol": [4.28, 5.14], "LDA": [4.02, 4.36]}, "energy_stored_in_each_field_J_per_cm3": {"r²SCAN+rVV10": [2.36, 2.36], "PBEsol": [2.2, 2.85], "LDA": [2.02, 2.26]}}, "soft_mode_along_a_b_c_per_cm": {"r²SCAN+rVV10": [84, 216, 100], "PBEsol": [145, 78, 97], "LDA": [82, 77, 121]}, "its_share_of_the_ions'_permittivity": {"r²SCAN+rVV10": [0.08, 0.06, 0.06], "PBEsol": [0.09, 0.07, 0.05], "LDA": [0.07, 0.07, 0.08]}, "the_cell's_lowest_and_highest_optical_vibration_per_cm": {"PBEsol": [68, 789]}, "gap_eV": {"r²SCAN+rVV10": 3.55, "PBEsol": 3.14, "LDA": 3.08, "HSE06": 4.78, "dielectric-dependent hybrid": 5.09}, "dielectric-dependent_hybrid's_share_of_exact_exchange": 0.203, "space_group": {"r²SCAN+rVV10": "P1, with a polar distortion", "PBEsol": "P1, with a polar distortion", "LDA": "P1, with a polar distortion"}, "a_b_c_A": {"r²SCAN+rVV10": [3.857, 3.992, 3.867], "PBEsol": [3.851, 3.989, 3.862], "LDA": [3.812, 3.951, 3.808]}, "angles_deg": {"r²SCAN+rVV10": [90.0, 90.5, 90.2], "PBEsol": [90.0, 90.4, 90.1], "LDA": [90.1, 90.5, 90.1]}, "volume_per_formula_unit_A3": {"r²SCAN+rVV10": 59.53, "PBEsol": 59.33, "LDA": 57.34}, "mean_polar_shift_of_Ti_along_a_b_c_A": {"r²SCAN+rVV10": [0.025, -0.089, -0.085], "PBEsol": [0.02, -0.092, -0.087], "LDA": [0.02, -0.092, -0.064]}, "polarisation_of_the_ions'_shifts_by_formal_charges_uC_per_cm2": {"r²SCAN+rVV10": 19.6, "PBEsol": 20.2, "LDA": 19.2}, "mean_angle_at_the_anions_that_join_octahedra_deg": {"r²SCAN+rVV10": 148.1, "PBEsol": 147.9, "LDA": 147.5}, "what_explains_them_in_r²SCAN+rVV10": {"by_element": {"Ca": {"mean_bond_A": 2.441, "shortest_bond_A": 2.237, "coordination": 6.7, "largest_shift_A": 0.45, "mean_PBEsol_born_charge_along_a_b_c_e": [2.45, 2.51, 2.44]}, "Ti": {"mean_bond_A": 1.913, "shortest_bond_A": 1.829, "coordination": 5.0, "largest_shift_A": 0.3, "mean_PBEsol_born_charge_along_a_b_c_e": [5.69, 4.76, 5.47]}, "Er": {"mean_bond_A": 2.189, "shortest_bond_A": 2.119, "coordination": 5.8, "largest_shift_A": 0.25, "mean_PBEsol_born_charge_along_a_b_c_e": [4.33, 4.65, 4.42]}, "O": {"largest_shift_A": 0.91, "mean_PBEsol_born_charge_along_a_b_c_e": [-2.71, -2.52, -2.66]}}, "framework's_bonds": {"ideal": 46, "lost": 0, "new": 0}, "cations_on_the_sites_beside_each_anion_vacancy": ["Ti Ti"], "valence_edge": {"over_the_mean_potential_at_the_oxygen_cores_eV": 121.81, "elements'_shares": {"O": 0.93}}, "conduction_edge": {"over_the_mean_potential_at_the_oxygen_cores_eV": 125.36, "elements'_shares": {"Ti": 0.85, "O": 0.1}}}, "changes": {"from": "perovskite CaTiO₃, stress-free", "1000 over the mean static permittivity": {"r²SCAN+rVV10": 27.6, "PBEsol": 28.6, "LDA": 21.9, "methods_agree_on_the_sign": "yes", "note": "In PBEsol this change is only an estimate, since a direction in the cell that it's compared with is too flat to resolve. With a force constant of 0.02 eV/Å² there, 1000 over that cell's permittivity is 0.2, but it could be from 0 to 0.9."}, "the permittivity between fields of ±1 MV/cm along the most polarisable axis": {"r²SCAN+rVV10": -139.3, "PBEsol": -153.8, "LDA": -100.6, "methods_agree_on_the_sign": "yes"}, "the gap, in eV": {"r²SCAN+rVV10": 0.71, "PBEsol": 0.71, "LDA": 0.66, "HSE06": 0.81, "dielectric-dependent hybrid": 1.23, "methods_agree_on_the_sign": "yes"}}, "a_further_search": "A search three times as long as the first, from another seed, ended no more than 0.5 meV per formula unit lower in PBEsol.", "r²SCAN+rVV10_structure": {"cell_A": [[7.713, -0.011, -0.031], [-0.011, 7.983, -0.003], [-0.031, -0.003, 7.735]], "fractional_positions": {"Ca": "0.9788 0.9914 0.9801; 0.9925 0.9895 0.4647; 0.9933 0.4781 0.9543; 0.9934 0.4554 0.4918; 0.5022 0.9497 0.0149; 0.4961 0.0257 0.5325; 0.5264 0.5107 0.9765; 0.5219 0.5349 0.5194", "Ti": "0.2575 0.2730 0.2376; 0.2459 0.2556 0.7405; 0.2545 0.7172 0.2612; 0.7417 0.2370 0.7530; 0.7637 0.7275 0.2423; 0.7562 0.7502 0.7298", "Er": "0.2395 0.7675 0.7449; 0.7358 0.2304 0.2414", "O": "0.2797 0.3426 0.0132; 0.0317 0.2002 0.2124; 0.2159 0.2117 0.5064; 0.0033 0.2293 0.7936; 0.3081 0.0375 0.8009; 0.2012 0.7856 0.0359; 0.0001 0.7096 0.3121; 0.2706 0.4913 0.3286; 0.2789 0.8379 0.4653; 0.9771 0.8429 0.7208; 0.1974 0.5031 0.7146; 0.7385 0.3201 0.9826; 0.4595 0.1469 0.2507; 0.7724 0.9635 0.2026; 0.7891 0.2007 0.5143; 0.5064 0.3073 0.7070; 0.6995 0.0170 0.8043; 0.7929 0.6991 0.0022; 0.4941 0.7229 0.2057; 0.7276 0.4952 0.3082; 0.6987 0.7964 0.5006; 0.5121 0.7224 0.7836; 0.7957 0.5230 0.6994"}}, "notes_on_the_results": {"doubts": ["In r²SCAN+rVV10, PBEsol and the LDA the cell is polar, so its permittivity may be a frozen ferroelectric's, and far from that at room temperature."]}, "run_times": ["a search with the learned potential PET-MAD, 2 runs (39 atoms): 350 to 753 s each on 16 vCPUs (AMD EPYC).", "a search with the learned potential PET-MAD (39 atoms): 317 s on 32 vCPUs (Intel Xeon).", "PBEsol relaxation in VASP, 16 runs (39 atoms): 372 to 1,250 s each on 32 vCPUs (AMD EPYC, Intel Xeon).", "PBEsol forces on displaced atoms in VASP, 13 runs (39 atoms): 1,445 to 2,181 s each on 32 vCPUs (AMD EPYC).", "r²SCAN+rVV10 relaxation in VASP (39 atoms): 962 s on 32 vCPUs (AMD EPYC).", "PBEsol permittivity and Born charges by perturbation theory in VASP, 2 runs (39 atoms): 1,322 to 6,502 s each on 32 vCPUs (AMD EPYC, Intel Xeon).", "r²SCAN+rVV10 forces on displaced atoms in VASP, 10 runs (39 atoms): 639 to 1,457 s each on 32 vCPUs (AMD EPYC, Intel Xeon).", "r²SCAN+rVV10 relaxation under constant forces in VASP, 4 runs (39 atoms): 809 to 1,357 s each on 32 vCPUs (AMD EPYC).", "PBEsol relaxation under constant forces in VASP, 2 runs (39 atoms): 367 to 509 s each on 32 vCPUs (AMD EPYC, Intel Xeon).", "LDA relaxation in VASP (39 atoms): 505 s on 32 vCPUs (AMD EPYC).", "LDA forces on displaced atoms in VASP, 5 runs (39 atoms): 255 to 1,726 s each on 32 vCPUs (AMD EPYC, Intel Xeon).", "LDA permittivity and Born charges by perturbation theory in VASP (39 atoms): 2,076 s on 32 vCPUs (Intel Xeon).", "LDA relaxation under constant forces in VASP, 2 runs (39 atoms): 345 to 675 s each on 32 vCPUs (AMD EPYC).", "r²SCAN+rVV10 levels on a fine mesh in VASP (39 atoms): 1,048 s on 32 vCPUs (AMD EPYC).", "PBEsol levels on a fine mesh in VASP, 2 runs (39 atoms): 306 to 670 s each on 32 vCPUs (AMD EPYC, Intel Xeon).", "LDA levels on a fine mesh in VASP (39 atoms): 273 s on 32 vCPUs (Intel Xeon).", "HSE06 single point in VASP (39 atoms): 696 s on 32 vCPUs (Intel Xeon).", "dielectric-dependent hybrid single point in VASP (39 atoms): 637 s on 32 vCPUs (Intel Xeon)."]}